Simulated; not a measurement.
{"formula": "ScTiSb", "space_group": "P4/nmm", "property": "orbital make-up of the electronic states", "method": {"name": "r²SCAN, with Löwdin's projections of the states", "program": "our DFT code", "known_error": "In our tests on 61 crystals, our DFT code and VASP agreed within 0.05 eV on a centre and 1 point on a share nine times in ten, but another choice of orbitals often changes a share by 10 to 60% of itself, and typically moves a centre by 0.1 eV, or by 0.3 for an early metal's d and 0.7 for a metal's p."}, "notes": ["Our DFT code projects the states on free atoms' orbitals, made orthogonal by Löwdin's method, and our own script averages over energy, so counts and shares are approximate.", "A shell's centre is the mean energy of the middle 80% of its filled states, over all its element's atoms, and its marks are the means around their 10% and 90% points. Its count includes its share of the bonds, so a formally empty shell has one too.", "Energies are from the Fermi level, and states are counted down to −17 eV. A shell may have gaps between its marks, so its centre is a mean and needn't be a level. Weight in a distant band can pull a mark far out, and the centre too.", "Densities of states are of both spins, and are converged to about 5%, except beside narrow peaks and in dips. Those at the Fermi level are averaged over about 0.1 eV, so beside a steep edge they take in its tail.", "The rest of the states lies in shells that aren't named, such as most elements' outer s, or in no orbital, as between the atoms. Most metals' empty p shells aren't projected on, so their neighbours' counts and shares take in part of that weight.", "The d shell of Sc is wide enough to take in part of the neighbours' states, so its weight in the filled states and at the Fermi level can be too high.", "These states are calculated without spin–orbit coupling, which would split Sb 5p.", "The remaining notes are on the crystal's structure and ground state.", "r²SCAN can give a metal moments that are too large, or that the real one lacks, and can choose the wrong order."], "caution": "The crystal's structure or ground state is in some doubt; see the notes after the results.", "values": {"filled_shells": {"Sc 3d": {"electrons_per_atom": 2.0, "centre_eV": -1.76, "lower_mark_eV": -5.6, "upper_mark_eV": -0.2}, "Ti 3d": {"electrons_per_atom": 3.0, "centre_eV": -1.46, "lower_mark_eV": -3.9, "upper_mark_eV": -0.3}, "Sb 5s": {"electrons_per_atom": 1.5, "centre_eV": -10.33, "lower_mark_eV": -10.9, "upper_mark_eV": -8.7}, "Sb 5p": {"electrons_per_atom": 3.9, "centre_eV": -3.62, "lower_mark_eV": -5.1, "upper_mark_eV": -2.2}}, "states_at_the_fermi_level_per_eV_per_atom": 0.73, "mean_states_per_eV_per_atom_in_ranges_from_the_fermi_level": {"−1.5 to 0 eV": 0.88, "−0.3 to 0 eV": 0.72, "0 to 0.3 eV": 0.73, "0 to 1.5 eV": 0.85}, "shares_at_the_fermi_level_percent": {"Sc 3d": 45, "Ti 3d": 45, "Sb 5p": 2, "the rest": 8}, "states_at_the_fermi_level_per_eV_per_atom_of_its_element": {"Sc 3d": 0.99, "Ti 3d": 0.98, "Sb 5s": 0.005, "Sb 5p": 0.042}}, "structure": {"origin_choice": 2, "cell": {"a": 4.059, "c": 7.641}, "sites": [["Sc", "2c", 0.25, 0.25, 0.348], ["Ti", "2a", 0.75, 0.25, 0], ["Sb", "2c", 0.25, 0.25, 0.7343]], "relaxed_in": "r²SCAN", "starting_structure": "a calculated one from the Alexandria database"}, "ground_state": {"method": "r²SCAN", "program": "our DFT code", "energy_above_hull_meV_per_atom": 0, "magnetic_order": "antiferromagnetic"}, "notes_on_the_results": {"notes": ["Within 1.5 eV of the Fermi level the density of states, per eV and atom and averaged over about 0.1 eV, is highest (1.80) at −1.20 eV. It stays above half of that from −1.43 to −1.02 eV. Within 1.5 eV of the Fermi level it is lowest (0.35) at the lower end of that range.", "The remaining notes are on the crystal's structure and ground state.", "In its magnetic order, a distortion strains the crystal by up to 0.8% and shifts atoms by up to 0.02 Å, which is averaged out in the structure that is given."]}, "run_times": {"this_property": ["Our DFT code, r²SCAN single point with density of states (12 atoms, 225 k-points, 1,296-point k-mesh for the density of states, spin-polarised): 94 s on 16 vCPUs (AMD EPYC)."]}}